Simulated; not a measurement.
{"material": "amorphous Ga₀.₅Si₀.₅O₁.₀₇N₀.₄₆ on monolayer MoS₂", "family": "amorphous insulators on monolayer channels", "design": {"channel": "MoS2", "host": "Si", "guest": "Ga", "share": 0.5, "nitrogen": 0.3}, "what": "one periodic stack of amorphous Ga₀.₅Si₀.₅O₁.₀₇N₀.₄₆ and monolayer MoS₂, with two interfaces", "formula": "Ga27Mo12H8N25O61S24Si27", "method": "A stack is periodic, with one perfect trigonal prismatic sheet of 12 formula units between the two faces of a film of the insulator. The film was melted and quenched alone by the learned potential PET-MAD, with every mass set to 25 u, and four hydrogens on each face, which extra anions balance (two H₂O in an oxide). Restraints kept it within 21 Å, the anions apart, and each hydrogen on an anion near its face. That potential, with D3's dispersion, laid the sheet on the film and set the stack's height. Then r²SCAN+rVV10 relaxed its atoms for up to about eight steps at Γ, and r²SCAN at one other k-point lined up the sheet and the film's middle by the potentials at their atoms. The insulator's edges are medians over 6 cells of the glass alone, which PET-MAD quenched and r²SCAN relaxed. They are from PBE0 with 1/ε∞ of exact exchange, in one snapshot of PET-MAD's zero-point and 300 K vibrations. The sheet is cut from the 2H crystal, as r²SCAN+rVV10 relaxes that. Its edges are the free sheet's in HSE06, each moved as spin–orbit coupling moves r²SCAN's. The code is our DFT code, but for the crystal, the spin–orbit shifts and the glass's ε∞, which are VASP's.", "check_against_measurements": {"summary": "This method failed its check, against 20 barriers for holes by photoemission on MoS₂ and WS₂ of one or more layers. A change of insulator was 1.31 eV off (root mean square), where 0.5 was allowed and predicting no change gives 1.28. The values were 1.0 eV off, and the worst, one each of TiO₂ and ZnO, 2.5 eV. Three changes of channel on silica were 0.95 eV off, against 0.57. Six conduction edges by internal photoemission were from 0.4 eV too low to 1.4 eV too high. These figures are from before hydrogen was tethered to the anions in the melt. The channel's gap, which the barrier for electrons subtracts, is unchecked, as are the density, the permittivity and the bonds.", "properties": {}}, "caveats": ["The barriers rest on the dipoles of the film's faces, which the potential and the assumed amount of hydrogen set, and the standard errors leave that out. The potential feels no long-range field, and nothing keeps a film unpolarised. So a stack's barriers are for the film's middle, between faces whose own can differ by 2 eV. An insulator that is grown on a sheet may meet it quite differently, and its screening of the sheet's gap isn't included.", "A stack has a gap if r²SCAN gives it over 0.3 eV at its one k-point. The others are averaged in, and the mean is unsound if they are the majority.", "By our own rule, a cell is partly crystallised if its cations' strongest Bragg peak is over half a perfect crystal's. Glassy ones have 0.15 to 0.4 of it, and some lie between.", "The hybrid's gaps of these glasses can miss those of real films by about 2 eV either way. Silica's is 9.9 eV against a measured 8.9 (Afanas'ev and Stesmans, 2000).", "The quick quench leaves defects in some films, such as molecules of water, or silicon with under four anions."], "against_photoemission": "This very pair wasn't compared. In the check's SiO₂ on monolayer MoS₂, the insulator's conduction edge over the channel's valence edge is 1.41 eV above one group's measured value. In the check's SiO₂ on multilayer MoS₂, the insulator's conduction edge over the channel's valence edge is 0.97 eV above one group's measured value. Nitrogen moves the valence edge, and this design may miss by another amount.", "this_stack": {"electron_barrier_ev": 2.077, "hole_barrier_ev": 1.13, "r2scan_gap_at_one_k_point_ev": 0.067}, "mean_of_all_stacks": {"electron_barrier_ev": 1.53, "hole_barrier_ev": 1.676, "percent_with_a_gap": 81.25}, "partly_crystallised": false, "strongest_bragg_peak_of_the_cations": 0.166, "closest_pair_across_without_hydrogen": {"atoms": "S–N", "angstrom": 2.77}, "hydrogens_on_no_anion": 0, "oxygens_with_two_or_more_hydrogens": 0, "silicons_with_under_four_anions": 0, "quench_ps": 15.0, "structure_from_learned_potential": {"lattice_angstrom": [[11.0, 0.0, 0.0], [-5.5, 9.526, 0.0], [0.0, 0.0, 25.693]], "sites_fractional": [["Mo", 0.1894, 0.6649, 0.053], ["S", 0.8564, 0.3308, 0.9917], ["S", 0.8564, 0.3301, 0.1132], ["Mo", 0.3556, 0.9968, 0.0518], ["S", 0.0231, 0.6637, 0.9915], ["S", 0.0216, 0.6657, 0.1126], ["Mo", 0.1899, 0.1641, 0.0511], ["S", 0.8573, 0.8323, 0.9901], ["S", 0.854, 0.8298, 0.1095], ["Mo", 0.3558, 0.4963, 0.0512], ["S", 0.0238, 0.1666, 0.9908], ["S", 0.0239, 0.1628, 0.1121], ["Mo", 0.523, 0.831, 0.0525], ["S", 0.1862, 0.4976, 0.993], ["S", 0.192, 0.4979, 0.1128], ["Mo", 0.5209, 0.3294, 0.0506], ["S", 0.1905, 0.9975, 0.9906], ["S", 0.1887, 0.9977, 0.1119], ["Mo", 0.6884, 0.6629, 0.05], ["S", 0.3555, 0.3303, 0.9902], ["S", 0.356, 0.3303, 0.1115], ["Mo", 0.8571, 0.9992, 0.0506], ["S", 0.5223, 0.6653, 0.9909], ["S", 0.5229, 0.6627, 0.1119], ["Mo", 0.6893, 0.1644, 0.0521], ["S", 0.3563, 0.8303, 0.9928], ["S", 0.3569, 0.832, 0.1136], ["Mo", 0.8558, 0.4972, 0.0521], ["S", 0.5226, 0.1627, 0.9911], ["S", 0.5215, 0.1647, 0.1122], ["Mo", 0.0234, 0.8315, 0.0509], ["S", 0.6903, 0.4959, 0.9903], ["S", 0.6864, 0.4966, 0.1111], ["Mo", 0.0228, 0.3301, 0.0528], ["S", 0.6884, 0.9983, 0.9911], ["S", 0.6916, 0.9987, 0.1119], ["Si", 0.2607, 0.8346, 0.683], ["N", 0.395, 0.1605, 0.8788], ["N", 0.7682, 0.9733, 0.3879], ["O", 0.9324, 0.0418, 0.6849], ["O", 0.1315, 0.243, 0.6047], ["O", 0.8746, 0.5791, 0.392], ["O", 0.5924, 0.8809, 0.2172], ["Ga", 0.7703, 0.9664, 0.2348], ["N", 0.9559, 0.8575, 0.7676], ["O", 0.8615, 0.1756, 0.8689], ["Ga", 0.9176, 0.3525, 0.529], ["O", 0.5576, 0.2873, 0.7887], ["Ga", 0.4642, 0.8124, 0.2692], ["O", 0.177, 0.8587, 0.3728], ["Si", 0.6452, 0.3654, 0.2654], ["Si", 0.5854, 0.6762, 0.6327], ["N", 0.5822, 0.4597, 0.8676], ["O", 0.3697, 0.4592, 0.4186], ["O", 0.8038, 0.65, 0.2196], ["O", 0.6088, 0.2073, 0.2788], ["N", 0.8935, 0.154, 0.2531], ["O", 0.9816, 0.8795, 0.6171], ["Ga", 0.7016, 0.8916, 0.458], ["O", 0.5284, 0.8272, 0.3386], ["Si", 0.7214, 0.5973, 0.8371], ["O", 0.0247, 0.8067, 0.4786], ["O", 0.6254, 0.2788, 0.6772], ["Si", 0.247, 0.3444, 0.7686], ["O", 0.3203, 0.6396, 0.2561], ["O", 0.6951, 0.4741, 0.3127], ["O", 0.8573, 0.5752, 0.8328], ["Ga", 0.4659, 0.2051, 0.4191], ["O", 0.0274, 0.4804, 0.8029], ["N", 0.2985, 0.8148, 0.8869], ["Si", 0.2839, 0.3268, 0.3793], ["Ga", 0.4209, 0.4672, 0.8489], ["O", 0.0643, 0.4738, 0.2207], ["N", 0.3874, 0.5151, 0.7787], ["N", 0.9406, 0.9374, 0.2248], ["O", 0.8268, 0.8732, 0.4955], ["Si", 0.9746, 0.1463, 0.8362], ["N", 0.2995, 0.4873, 0.8923], ["N", 0.5797, 0.9772, 0.4582], ["O", 0.0993, 0.7255, 0.7759], ["O", 0.5648, 0.4994, 0.487], ["O", 0.0794, 0.0631, 0.5232], ["Si", 0.5229, 0.5737, 0.4406], ["N", 0.227, 0.9823, 0.812], ["Si", 0.9711, 0.6602, 0.5102], ["O", 0.7421, 0.8084, 0.2852], ["Ga", 0.2741, 0.7908, 0.558], ["Ga", 0.689, 0.3074, 0.7418], ["Ga", 0.7124, 0.3573, 0.6181], ["O", 0.2992, 0.2741, 0.8149], ["O", 0.8476, 0.0047, 0.8056], ["O", 0.7844, 0.4035, 0.2273], ["Ga", 0.505, 0.8883, 0.6508], ["N", 0.5628, 0.0093, 0.826], ["Si", 0.9722, 0.3383, 0.7664], ["Si", 0.6466, 0.5165, 0.5413], ["Si", 0.6102, 0.1189, 0.4958], ["Si", 0.3567, 0.284, 0.2719], ["Ga", 0.0481, 0.4061, 0.3576], ["Si", 0.459, 0.0843, 0.3029], ["O", 0.7359, 0.8102, 0.6508], ["N", 0.6441, 0.6265, 0.389], ["O", 0.4836, 0.1464, 0.4826], ["Si", 0.1189, 0.8821, 0.7643], ["N", 0.526, 0.7188, 0.4624], ["Si", 0.2405, 0.1202, 0.8456], ["Ga", 0.6767, 0.7896, 0.3526], ["O", 0.6406, 0.375, 0.4081], ["N", 0.8677, 0.0502, 0.5845], ["N", 0.7943, 0.2353, 0.7761], ["Ga", 0.3843, 0.987, 0.8513], ["Si", 0.7553, 0.1155, 0.597], ["O", 0.6734, 0.0429, 0.6502], ["O", 0.78, 0.7449, 0.8682], ["Si", 0.9899, 0.9357, 0.4821], ["Ga", 0.0493, 0.1196, 0.2604], ["O", 0.3483, 0.1392, 0.295], ["Ga", 0.9306, 0.8932, 0.8387], ["O", 0.502, 0.0848, 0.3654], ["O", 0.6771, 0.2604, 0.8722], ["O", 0.957, 0.5135, 0.4832], ["O", 0.8616, 0.5416, 0.635], ["O", 0.3609, 0.3786, 0.321], ["Ga", 0.9951, 0.7229, 0.6184], ["O", 0.115, 0.6889, 0.6678], ["Ga", 0.0399, 0.6945, 0.3474], ["O", 0.5315, 0.5845, 0.6858], ["Ga", 0.4348, 0.8026, 0.4904], ["Si", 0.9611, 0.5773, 0.7882], ["O", 0.4878, 0.7392, 0.6136], ["Si", 0.1598, 0.6043, 0.2601], ["O", 0.1431, 0.7368, 0.239], ["Ga", 0.8387, 0.9198, 0.7418], ["O", 0.6156, 0.3681, 0.5629], ["N", 0.301, 0.1879, 0.3982], ["Si", 0.0319, 0.1625, 0.5556], ["O", 0.6232, 0.0635, 0.5535], ["O", 0.5079, 0.3613, 0.24], ["N", 0.0743, 0.2764, 0.7927], ["Si", 0.8671, 0.7823, 0.2613], ["Ga", 0.8241, 0.3983, 0.4277], ["O", 0.6221, 0.801, 0.751], ["N", 0.0902, 0.5656, 0.3219], ["Ga", 0.907, 0.3162, 0.2323], ["O", 0.865, 0.5046, 0.7364], ["Si", 0.7236, 0.1654, 0.836], ["O", 0.2231, 0.2387, 0.2353], ["N", 0.8388, 0.2949, 0.5947], ["O", 0.2339, 0.2872, 0.7109], ["N", 0.1125, 0.2893, 0.3763], ["O", 0.8158, 0.6154, 0.5313], ["Si", 0.8823, 0.9442, 0.6308], ["Ga", 0.9701, 0.4962, 0.6774], ["Ga", 0.1614, 0.0118, 0.3733], ["Ga", 0.521, 0.8962, 0.7691], ["O", 0.0218, 0.9971, 0.423], ["O", 0.3995, 0.9377, 0.2752], ["O", 0.6037, 0.5945, 0.5848], ["Ga", 0.9634, 0.1018, 0.3803], ["N", 0.0173, 0.3685, 0.7014], ["N", 0.0846, 0.6987, 0.5601], ["O", 0.0207, 0.2698, 0.5147], ["Si", 0.543, 0.6192, 0.7479], ["O", 0.1999, 0.9286, 0.7075], ["Si", 0.7116, 0.5234, 0.3731], ["Ga", 0.5974, 0.9878, 0.3829], ["O", 0.0448, 0.0449, 0.3256], ["O", 0.3363, 0.884, 0.6225], ["Ga", 0.0833, 0.2539, 0.6715], ["N", 0.4008, 0.8413, 0.7132], ["N", 0.0688, 0.0762, 0.865], ["O", 0.8676, 0.3087, 0.3798], ["O", 0.6677, 0.6072, 0.7778], ["O", 0.7603, 0.2594, 0.4818], ["Si", 0.5515, 0.2915, 0.8521], ["O", 0.9368, 0.7471, 0.3073], ["H", 0.8362, 0.5039, 0.2177], ["H", 0.9785, 0.9363, 0.189], ["H", 0.2234, 0.8277, 0.2479], ["H", 0.7567, 0.658, 0.1893], ["H", 0.2332, 0.5089, 0.8721], ["H", 0.3496, 0.5628, 0.9194], ["H", 0.3511, 0.7609, 0.8846], ["H", 0.1978, 0.7492, 0.8763]]}, "structure_after_r2scan": {"lattice_angstrom": [[11.0, 0.0, 0.0], [-5.5, 9.526, 0.0], [0.0, 0.0, 25.693]], "sites_fractional": [["Mo", 0.219, 0.6216, 0.0531], ["S", 0.8862, 0.2894, 0.993], ["S", 0.8831, 0.2899, 0.1148], ["Mo", 0.3854, 0.955, 0.052], ["S", 0.0533, 0.6209, 0.9911], ["S", 0.0521, 0.6248, 0.1126], ["Mo", 0.2197, 0.1227, 0.0516], ["S", 0.8866, 0.7899, 0.9898], ["S", 0.8865, 0.7881, 0.11], ["Mo", 0.3844, 0.4549, 0.0528], ["S", 0.0529, 0.1257, 0.9919], ["S", 0.0529, 0.1204, 0.113], ["Mo", 0.5526, 0.7892, 0.053], ["S", 0.2159, 0.4525, 0.994], ["S", 0.2204, 0.4563, 0.1149], ["Mo", 0.5513, 0.2881, 0.0509], ["S", 0.221, 0.9569, 0.9906], ["S", 0.2185, 0.9552, 0.1125], ["Mo", 0.7189, 0.6223, 0.0506], ["S", 0.3848, 0.29, 0.9908], ["S", 0.3857, 0.2876, 0.1127], ["Mo", 0.8863, 0.9565, 0.051], ["S", 0.5505, 0.6221, 0.9918], ["S", 0.5539, 0.6223, 0.113], ["Mo", 0.7182, 0.1226, 0.0528], ["S", 0.3853, 0.7876, 0.9924], ["S", 0.3858, 0.7893, 0.1139], ["Mo", 0.8853, 0.4569, 0.0524], ["S", 0.5522, 0.1208, 0.991], ["S", 0.5506, 0.1225, 0.1129], ["Mo", 0.0537, 0.7893, 0.0506], ["S", 0.7198, 0.4553, 0.9902], ["S", 0.7163, 0.4561, 0.1113], ["Mo", 0.0519, 0.289, 0.0546], ["S", 0.7179, 0.9564, 0.9914], ["S", 0.7216, 0.9561, 0.1125], ["Si", 0.2554, 0.8471, 0.6827], ["N", 0.389, 0.1747, 0.8783], ["N", 0.7589, 0.9783, 0.387], ["O", 0.9314, 0.0574, 0.685], ["O", 0.1235, 0.2545, 0.6059], ["O", 0.8656, 0.5832, 0.3905], ["O", 0.5806, 0.8876, 0.2167], ["Ga", 0.7589, 0.9683, 0.2338], ["N", 0.9512, 0.8723, 0.7677], ["O", 0.8519, 0.1859, 0.869], ["Ga", 0.9099, 0.3651, 0.5296], ["O", 0.5499, 0.3028, 0.7897], ["Ga", 0.4536, 0.8159, 0.2694], ["O", 0.1631, 0.8602, 0.3694], ["Si", 0.6371, 0.3644, 0.2649], ["Si", 0.5853, 0.6915, 0.6335], ["N", 0.5795, 0.4754, 0.8695], ["O", 0.3621, 0.4627, 0.4173], ["O", 0.7681, 0.6408, 0.2187], ["O", 0.598, 0.2059, 0.2789], ["N", 0.8872, 0.1547, 0.2521], ["O", 0.9787, 0.8942, 0.6164], ["Ga", 0.6964, 0.8996, 0.4573], ["O", 0.5174, 0.8324, 0.3388], ["Si", 0.7172, 0.6135, 0.8384], ["O", 0.0212, 0.82, 0.4789], ["O", 0.6183, 0.2969, 0.678], ["Si", 0.2407, 0.3631, 0.7706], ["O", 0.3121, 0.6422, 0.2554], ["O", 0.684, 0.4715, 0.3125], ["O", 0.855, 0.5947, 0.8339], ["Ga", 0.4573, 0.2096, 0.4189], ["O", 0.0211, 0.4971, 0.8029], ["N", 0.2878, 0.8329, 0.8868], ["Si", 0.2757, 0.3318, 0.3777], ["Ga", 0.4218, 0.4888, 0.8494], ["O", 0.0597, 0.4755, 0.2167], ["N", 0.3836, 0.5331, 0.7795], ["N", 0.9237, 0.9318, 0.2228], ["O", 0.8211, 0.8837, 0.4961], ["Si", 0.9667, 0.1607, 0.8359], ["N", 0.3347, 0.5471, 0.8967], ["N", 0.5763, 0.9871, 0.4596], ["O", 0.0961, 0.7438, 0.7774], ["O", 0.5575, 0.5111, 0.4873], ["O", 0.0733, 0.0766, 0.5233], ["Si", 0.5146, 0.5804, 0.4394], ["N", 0.2237, 0.0058, 0.8106], ["Si", 0.9666, 0.6722, 0.51], ["O", 0.7269, 0.8099, 0.2848], ["Ga", 0.2688, 0.8033, 0.5577], ["Ga", 0.6827, 0.3261, 0.7423], ["Ga", 0.7054, 0.3715, 0.6183], ["O", 0.2913, 0.2977, 0.8204], ["O", 0.8438, 0.0206, 0.8035], ["O", 0.7766, 0.4, 0.227], ["Ga", 0.5, 0.902, 0.6506], ["N", 0.5549, 0.0225, 0.8255], ["Si", 0.9656, 0.3544, 0.767], ["Si", 0.6418, 0.5296, 0.541], ["Si", 0.6024, 0.1278, 0.4966], ["Si", 0.348, 0.2844, 0.2708], ["Ga", 0.0368, 0.4089, 0.3555], ["Si", 0.4478, 0.0848, 0.3034], ["O", 0.7356, 0.8256, 0.6534], ["N", 0.635, 0.6303, 0.3877], ["O", 0.4731, 0.1508, 0.4827], ["Si", 0.116, 0.899, 0.7635], ["N", 0.5181, 0.7275, 0.459], ["Si", 0.2319, 0.138, 0.8463], ["Ga", 0.6656, 0.7944, 0.3525], ["O", 0.6313, 0.3799, 0.4085], ["N", 0.8607, 0.0624, 0.5848], ["N", 0.7871, 0.2525, 0.777], ["Ga", 0.38, 0.0046, 0.8508], ["Si", 0.749, 0.1284, 0.5982], ["O", 0.6689, 0.0573, 0.6521], ["O", 0.7708, 0.7616, 0.8686], ["Si", 0.9844, 0.9477, 0.4824], ["Ga", 0.0393, 0.1144, 0.2585], ["O", 0.3381, 0.1408, 0.2954], ["Ga", 0.9213, 0.9077, 0.8383], ["O", 0.4902, 0.0872, 0.366], ["O", 0.6705, 0.2737, 0.8726], ["O", 0.9511, 0.5247, 0.4832], ["O", 0.8543, 0.5563, 0.6354], ["O", 0.3534, 0.3807, 0.3195], ["Ga", 0.9896, 0.736, 0.6175], ["O", 0.1091, 0.7014, 0.6681], ["Ga", 0.0265, 0.6951, 0.3441], ["O", 0.5299, 0.5986, 0.6866], ["Ga", 0.4314, 0.811, 0.4911], ["Si", 0.9562, 0.5954, 0.7884], ["O", 0.4887, 0.7549, 0.6141], ["Si", 0.1509, 0.6056, 0.2571], ["O", 0.1346, 0.7371, 0.2342], ["Ga", 0.8314, 0.9313, 0.7399], ["O", 0.6099, 0.3805, 0.5625], ["N", 0.292, 0.1918, 0.3969], ["Si", 0.0258, 0.1758, 0.5558], ["O", 0.6168, 0.077, 0.5552], ["O", 0.4998, 0.3605, 0.239], ["N", 0.0679, 0.2943, 0.7943], ["Si", 0.8447, 0.7764, 0.2591], ["Ga", 0.8169, 0.4064, 0.4283], ["O", 0.6189, 0.8159, 0.751], ["N", 0.0758, 0.5654, 0.3181], ["Ga", 0.9048, 0.3145, 0.2266], ["O", 0.8595, 0.5214, 0.7369], ["Si", 0.7154, 0.1777, 0.8364], ["O", 0.214, 0.2365, 0.2341], ["N", 0.8328, 0.3087, 0.5962], ["O", 0.227, 0.3003, 0.7138], ["N", 0.1043, 0.2933, 0.3729], ["O", 0.8107, 0.6274, 0.5303], ["Si", 0.88, 0.959, 0.6307], ["Ga", 0.9635, 0.5103, 0.677], ["Ga", 0.1501, 0.0147, 0.3724], ["Ga", 0.5161, 0.9091, 0.7686], ["O", 0.0153, 0.0072, 0.4231], ["O", 0.386, 0.9385, 0.2753], ["O", 0.6055, 0.6109, 0.5857], ["Ga", 0.9534, 0.1056, 0.3785], ["N", 0.01, 0.3815, 0.7019], ["N", 0.0792, 0.7095, 0.5601], ["O", 0.0143, 0.2836, 0.5155], ["Si", 0.5396, 0.6344, 0.7483], ["O", 0.1947, 0.9424, 0.7067], ["Si", 0.7017, 0.5262, 0.3723], ["Ga", 0.5874, 0.9918, 0.3838], ["O", 0.0332, 0.0442, 0.3245], ["O", 0.3312, 0.8961, 0.6225], ["Ga", 0.0768, 0.2651, 0.6728], ["N", 0.3952, 0.8546, 0.7135], ["N", 0.0601, 0.0897, 0.8646], ["O", 0.8614, 0.3138, 0.3821], ["O", 0.6628, 0.6211, 0.779], ["O", 0.7517, 0.2706, 0.4833], ["Si", 0.5483, 0.3092, 0.8528], ["O", 0.9206, 0.7404, 0.3025], ["H", 0.826, 0.4973, 0.2148], ["H", 0.9585, 0.9271, 0.1868], ["H", 0.2111, 0.8285, 0.245], ["H", 0.691, 0.6326, 0.198], ["H", 0.2475, 0.5467, 0.8835], ["H", 0.3988, 0.6386, 0.9151], ["H", 0.3315, 0.772, 0.8804], ["H", 0.1844, 0.7752, 0.8776]]}, "definitions": "The barrier for holes is the channel's valence edge less the insulator's, and that for electrons is the insulator's conduction edge less the channel's. By our own rule, the glass's valence edge passes over one filled level for every 20 anions, which in oxides usually puts it 0.2 to 0.7 eV under the highest, and with nitrogen can put it further. Its conduction edge passes over up to as many empty levels that are spread over fewer than ten atoms.", "run_times": ["r²SCAN and HSE06 on the channel in our DFT code, 2 runs (3 to 12 atoms): 8 to 30 s each on 16 vCPUs (AMD EPYC, Intel Xeon).", "melt, quench and vibrations of the glass with PET-MAD, 6 runs (126 atoms): 2,041 to 3,072 s each on 4 vCPUs (AMD EPYC).", "r²SCAN relaxation of the glass in our DFT code, 6 runs (126 atoms): 145 to 223 s each on 16 vCPUs (AMD EPYC).", "levels of the glass in our DFT code, once with HSE06 and twice with dielectric-dependent PBE0, 6 runs (126 atoms): 369 to 1,123 s each on 16 vCPUs (AMD EPYC, Intel Xeon).", "melt and quench of the film with PET-MAD, 16 runs (148 atoms): 1,185 to 3,159 s each on 4 vCPUs (AMD EPYC, Intel Xeon).", "relaxation of the sheet on the film with PET-MAD and D3, 16 runs (184 atoms): 229 to 668 s each on 4 vCPUs (AMD EPYC, Intel Xeon).", "r²SCAN+rVV10 relaxation of the stack in our DFT code, 16 runs (184 atoms): 61 to 153 s each on 16 vCPUs (AMD EPYC)."]}